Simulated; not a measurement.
{"formula": "CoSe2", "space_group": "Pa-3", "property": "plasma frequency and Fermi velocity", "method": {"name": "r²SCAN", "program": "The DFT code and BoltzTraP2 26.3.1", "known_error": "In our tests on 28 metals, its plasma frequencies missed the measured ones by 13% in the median and were mostly too high, most of all in the magnets Fe and FeSn, at 1.7 and 2.6 times the measured."}, "notes": ["BoltzTraP2 interpolated the bands from 152 irreducible k-points. The sums over the Fermi surface are at 300 K, without spin–orbit coupling. The plasma frequency is Drude's, unscreened. All electrons are taken to have one mean free path λ, which isn't calculated. Correlations that make electrons heavier are left out.", "These are the figures of the magnetic order that is given, and can change much with that order.", "The remaining notes are on the crystal's structure and ground state.", "A real form can lie above another if it is made at high pressure or temperature. DFT can also misrank two forms, as r²SCAN puts rutile above anatase, and hcp Co above bcc.", "Without a U, r²SCAN can turn an insulating sulfide or selenide with moments into a metal, as r²SCAN did GaV₄S₈ in our tests, though most such metals had no gap in HSE06 either.", "r²SCAN can give a metal moments that are too large, or that the real one lacks, and can choose the wrong order."], "caution": "The crystal's structure or ground state is in some doubt; see the notes after the results.", "structure": {"cell": {"a": 5.886}, "sites": [["Co", "4a", 0, 0, 0], ["Se", "8c", 0.381, 0.381, 0.381]], "relaxed_in": "r²SCAN", "starting_structure": "a measured one from the Crystallography Open Database"}, "values": {"plasma_frequency_eV": 2.51, "rms_fermi_velocity_1e5_m_per_s": 3.94, "resistivity_times_mean_free_path_1e-16_ohm_m2": 33.6, "spin_polarisation_of_current_percent": 100}, "ground_state": {"method": "r²SCAN", "program": "dft", "energy_above_hull_meV_per_atom": 10, "magnetic_order": "ferromagnetic"}, "notes_on_the_results": {"notes": ["The mean plasma frequency is 2.51 eV for the majority spin and 0.04 eV for the minority spin, which add in squares. In these sums the two spins have 0.26 and 0.00 states per eV and atom. With one relaxation time, the current's spin polarisation is 100%, in favour of the majority spin.", "The remaining notes are on the crystal's structure and ground state.", "The crystal lies 10 meV per atom above another structure of this formula, one from the Materials Project in space group Pnnm.", "The Co ions lie on a symmetry axis and, by a rough count from the net moment, may have their d level partly filled, and no run started from a Jahn–Teller distortion that alternates from ion to ion. So r²SCAN could have missed a gap that needs such a distortion, or an order of the orbitals or charges."]}, "run_times": {"this_property": ["r²SCAN single point with band energies, 5 runs (12 atoms, 432 k-points, spin-polarised): from 13 s (bands at 69 k-points) to 37 s (bands at 320 k-points) on 16 vCPUs, summing to 1.9 min.", "BoltzTraP2, band interpolation and Boltzmann transport, 3 runs (12 atoms, 9 bands): from 4 s (35 irreducible k-points) to 5 s (69 irreducible k-points) on 4 vCPUs (AMD EPYC), summing to 13 s.", "Together these used 31 vCPU-minutes."]}}